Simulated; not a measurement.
{"formula": "CaAuBi", "space_group": "F-43m", "property": "pair of antisites", "of": {"defect": "Au and Bi on each other's sites", "charge": 0}, "method": {"name": "r²SCAN+rVV10 supercell, relaxed in a fixed cell", "program": "dft", "known_error": "It wasn't checked against measurement; in our tests larger cells changed it by up to 0.52 eV, and may change it by more where the two atoms aren't neighbours or leave their sites."}, "notes": ["Two nearby atoms of unlike elements, from among Au, Bi and Ca, were exchanged in a supercell of 48 atoms that repeats every 11.9 Å, and all atoms were relaxed in the fixed cell.", "The values leave out spin–orbit coupling."], "caution": "The crystal's structure or ground state is in some doubt; see the notes after the results.", "structure": {"cell": {"a": 6.866}, "sites": [["Ca", "4a", 0, 0, 0], ["Au", "4c", 0.25, 0.25, 0.25], ["Bi", "4b", 0.5, 0.5, 0.5]], "relaxed_in": "r²SCAN+rVV10", "starting_structure": "a measured one from the Crystallography Open Database"}, "values": {"energy_to_exchange_two_nearby_atoms_eV": 3.64}, "ground_state": {"method": "r²SCAN+rVV10", "program": "dft", "energy_above_hull_meV_per_atom": 0, "magnetic_order": "none"}, "notes_on_the_results": {"notes": ["The cheapest pair that stays exchanged is Au–Bi (5.69 Å), whose exchange takes 3.64 eV.", "The mean distance to the atoms that were nearest to each site goes from 2.97 to 3.26 Å with Bi on Au's site (4 Ca and 4 Bi, which end at 3.02 to 3.98 Å) and from 2.97 to 3.02 Å with Au on Bi's site (4 Au, which end at 2.92 to 3.11 Å). Those atoms are each site's nearest before the swap, and needn't be so afterwards. The only distance that shortens by 0.4 Å or more, to under 3.6 Å, is Au–Ca, from 3.43 to 2.96 Å. In all, 1 Ca and 1 Bi move by 0.8 to 0.9 Å.", "A learned potential (PET-OMat) gave DFT its first guesses, and found no other low minimum by pushing the atoms around this pair, leaving aside any in which it goes back. Also relaxed: Bi–Ca (3.43 Å), 0.15 eV higher. Au–Bi (2.97 Å) and Au–Ca (2.97 Å) don't count, since on relaxing one of the two atoms goes back to its own site. But the exchange of Au–Bi (2.97 Å) then leaves another defect, with an atom of Au 3.3 Å from the nearest Au site. That takes only about 1.2 eV, on the relaxation's k-points and with no further check, so the crystal may disorder more easily than its swap suggests. A further pair was relaxed only with that potential, which puts Au–Ca (5.69 Å) higher, though it can misrank them.", "The remaining notes are on the crystal's structure and ground state.", "Learned potentials relaxed some other structures of this formula and put them higher, and DFT didn't calculate them, so one may still be lower."]}, "run_times": {"this_property": ["The learned potential PET-OMat, relaxations of a supercell with an antisite pair, 2 runs (48 atoms): 37 s (3 defect positions) and 46 s (2 defect positions) on 16 vCPUs.", "r²SCAN+rVV10 relaxation in a fixed cell, 6 runs (48 atoms, 3×3×3 k-mesh): from 59 s (4 steps) to 4.5 min (25 steps) on 16 vCPUs, summing to 13 min.", "r²SCAN+rVV10 single point, 2 runs (3 atoms): 5 s (432 k-points) and 8 s (2,000 k-points) on 4 vCPUs (AMD EPYC).", "r²SCAN+rVV10 single point, 2 runs (48 atoms, 5×5×5 k-mesh): 2.3 to 3.0 min each on 16 vCPUs (AMD EPYC).", "Together these used 5.3 vCPU-hours.", "Its runs, timed or not, include those on the perfect crystal."]}}